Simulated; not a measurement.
{"formula": "Cs2BeO2", "space_group": "C2/m", "property": "band gap", "method": {"name": "HSE06, without phonons or spin–orbit coupling, but for the values that name the coupling", "program": "dft", "known_error": "In our tests on 150 semiconductors to which it gave 1 to 4 eV, HSE06 missed the measured gap by 0.3 eV on average, and was up to about 1 eV too narrow in ionic ones."}, "notes": ["Coordinates of k are in the reciprocal axes of the conventional cell."], "structure": {"cell": {"a": 12.461, "b": 5.927, "c": 8.653, "beta": 133.9}, "sites": [["Cs", "4i", 0.1224, 0, 0.3039], ["Cs", "4i", 0.2811, 0, 0.8805], ["Be", "4i", 0.4712, 0, 0.585], ["O", "4i", 0.3681, 0, 0.3304], ["O", "4i", 0.4246, 0, 0.7053]], "relaxed_in": "r²SCAN", "starting_structure": "a calculated one from the Alexandria database"}, "values": {"band_gap_eV": 3.83, "gap_type": "indirect", "valence_top_at": "zone-boundary point k = (0, 0, 0.5)", "conduction_bottom_at": "Γ", "least_direct_gap_eV": 3.92, "least_direct_gap_at": "Γ", "band_gap_with_spin_orbit_eV": 3.83}, "ground_state": {"method": "r²SCAN", "program": "dft", "energy_above_hull_meV_per_atom": 0, "band_gap_eV": 2.99, "magnetic_order": "none"}, "notes_on_the_results": {"notes": ["Spin–orbit coupling doesn't change the gap in r²SCAN on this structure, and so is taken not to change HSE06's."]}, "run_times": {"this_property": ["HSE06 single point with band energies (10 atoms, 45 k-points, bands at 5 k-points): 10 s on 16 vCPUs (Intel Xeon).", "r²SCAN+SOC single point with band energies (10 atoms, 45 k-points, with a search for the band edges over many further k-points): 19 s on 16 vCPUs (Intel Xeon).", "Together these used 7.7 vCPU-minutes.", "Of these, the runs added for a study of the band edges with spin–orbit coupling (methods run: r²SCAN+SOC) used 5.1 vCPU-minutes.", "A calculation may also rest on runs that weren't added for it."]}}